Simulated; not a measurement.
{"formula": "Co6Ge2B", "space_group": "Amm2", "property": "magnetic moments under pressure", "method": {"name": "r²SCAN, from cells of slightly less and more volume with the shape and atoms relaxed, at 0 K", "program": "dft", "known_error": "In our tests of r²SCAN on three strongly magnetic metals, the net moment's fall with pressure was within 12% of the measured one in two of them, but three times too small in YFe₂, and in 29 crystals whose d ln m/d ln V was 1 or more, another meta-GGA found no magnetic order in half, and typically differed by a factor of two in the rest."}, "notes": ["The remaining notes are on the crystal's structure and ground state.", "r²SCAN puts the magnetic metals Cr, Fe and Co too low in energy beside many of their compounds, so one that has been made can seem unstable, most of all where that element is among its competing phases.", "r²SCAN can give a metal moments that are too large, or that the real one lacks, and can choose the wrong order."], "caution": "Some of these results are doubtful; see the notes after them.", "values": {"log_moment_slope_with_log_volume": null, "hydrostatic_bulk_modulus_GPa": null}, "structure": {"cell": {"a": 2.784, "b": 11.089, "c": 6.23}, "sites": [["Co", "2a", 0, 0, 0], ["Co", "2b", 0.5, 0, 0.3575], ["Co", "4d", 0, 0.1171, 0.6361], ["Co", "4e", 0.5, 0.1836, 0.9554], ["Ge", "4d", 0, 0.1739, 0.2664], ["B", "2b", 0.5, 0, 0.7532]], "relaxed_in": "r²SCAN", "starting_structure": "a calculated one from the Open Quantum Materials Database"}, "ground_state": {"method": "r²SCAN", "program": "dft", "energy_above_hull_meV_per_atom": 84, "magnetic_order": "antiferromagnetic"}, "notes_on_the_results": {"notes": ["Under pressure the cell's shape doesn't follow smoothly, so the numbers that follow may be far off, and don't count as results. With 2% less and more volume (steps of 0.02 in ln V), and the shape and atoms relaxed, in the same magnetic order, the pressure changes by +4.05 and −3.20 GPa, which is a bulk modulus of 181 GPa. Each 1% of volume changes a by 0.52%, b by 0.25% and c by 0.23%. The integral of the spin density's size, which is 0.97 μB per atom, changes by −2.36% when squeezed and by +2.50% when stretched, so d ln m/d ln V is 1.21.", "Its elastic constants didn't settle whether the structure is mechanically stable, and these results are for it with its symmetry kept.", "The remaining notes are on the crystal's structure and ground state.", "The crystal's relaxation began in space group P-62m with 9 atoms in the primitive cell, and didn't keep that symmetry."]}, "run_times": {"this_property": ["r²SCAN relaxation in a fixed cell, 8 runs (18 atoms, 468 k-points, spin-polarised): from 2.0 min (3 steps) to 9.9 min (6 steps) on 16 vCPUs (AMD EPYC), summing to 32 min."]}}